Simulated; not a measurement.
{"step": "Ru(CH2CHCHCH2)(CO)3* → Ru(CH2CHCHCH)(CO)3* + H*", "covered_by": "CO*, 12 in the cell, or 7.5 a nm²", "face": "Ru(0001)", "about": "Part of a network of reactions for the thermal atomic layer deposition of Ru on itself. The slab was cut from the crystal at rev-vdW-DF2's lattice (a = 2.711, c = 4.276 Å), and is 6.4 Å thick, with its lowest 50% of atoms held. In rev-vdW-DF2's tests of this slab with Cl, CO and an adatom, a finer k-mesh than the energies' moved an energy of adsorption by up to 0.01 eV (0.5%), a wider cell (where the site was the same) by 0.01 eV (0.6%), and more held layers by 0.07 eV (3.3%), where the percentages are of those energies' mean size.", "method": "Plane-wave PAW DFT in our DFT code. rev-vdW-DF2 made the structures and vibrations, from starts that learned potentials proposed, and r²SCAN+rVV10, optB88-vdW and RPBE are single points on those structures. optB88-vdW is close kin to rev-vdW-DF2, so their agreement shows little. RPBE has no dispersion, so it binds large fragments too weakly, to the slab and to each other. A star marks what is adsorbed. Energies are electronic, with no zero-point energy unless they say so. PET-MAD ran with D3 dispersion. The slab is Ru100, with its lowest 50 atoms held, in a cell of 1.59 nm² by 25 Å, with a dipole correction. Its k-mesh is 2×2 shifted for structures and 3×3 shifted for energies, which are extrapolated from a Gaussian smearing of 0.2 eV. Each energy had a search for lower electronic states. rev-vdW-DF2's also tested for a magnet, and the other methods have spin only where it found one. In a bond or a structure the slab's atoms are marked (s) and the layer's (l), and z is from the slab's highest atom under the layer alone. Atoms count as bonded within 1.22 times the sum of their covalent radii plus 0.1 Å, and hollows of different stacking aren't told apart. Wavenumbers are with the slab held still, so by the reduced mass the stretch of a bond to one of its atoms is too low, by up to about half where that atom is much the lighter. The layer is held still too, so the stretch of a heavy atom's bond to one of its light atoms can be several times too low. The layer's copies are spectators, and whatever the equation names is added to them. Every structure has that same count, which stay whole on the slab but are arranged anew, and its energy is taken against the layer alone, as its own search arranged it, which needn't be the lowest way. What is added can squeeze the spectators into the rest of a small cell, which can cost more than on a wide face at this coverage. Only a metal atom that is added, bare or in a complex, may bond to spectators, and not if one of its ligands is their like. Any other bond to one counts as another species, and so as another step. Whether such a layer would form, or last at a process's temperature, isn't tested here. Each reactant and product is at its lowest found, in a cell of its own with the whole layer. But Ru(CH2CHCHCH2)(CO)3* was sought by landing the free molecule, so a lower form may lie behind a barrier. A path may pass through such a form, and the values still count from the given one.", "the_layer_alone_in_rev-vdW-DF2": {"copies_by_their_bonds": {"C to 1 Ru": 9, "C to 3 Ru": 3}}, "search": "The learned potential PET-MAD began 18 scans and 40 guesses with the bonds half made, tried tops in 64 further arrangements of the spectators, and refined the lowest. DFT tried 3 of its lowest paths, and a lower one may exist. Moves between sites, of the spectators too, are taken to be faster than the step.", "known_errors": ["Against 15 barriers of small molecules on Ru, Rh, Ir and NiAl, derived from measurements (three are those of functionals that match molecular beams, one of them RPBE), the mean absolute error was 0.41 eV (46% of the mean size) in rev-vdW-DF2, 0.50 (55%) in r²SCAN+rVV10, 0.35 (39%) in optB88-vdW and 0.16 (18%) in RPBE. On average rev-vdW-DF2 put the 7 from the gas 0.56 eV (77%) too low, the 5 splittings on the surface 0.29 eV (31%) too low and the 3 recombinations 0.28 eV (22%) too high. In rev-vdW-DF2, 29 differences between them of over 0.2 eV (0.87 on average) were 58% off, and 86% had the right sign. So rev-vdW-DF2 missed our pass mark (0.2 eV and 25%, with differences under 50% off and 85% right in sign). RPBE met it. Trends between faces are barely tested. No measured case had a halogen, a precursor or a large ligand, or was on Mo or a silicide.", "In all 26 whole reactions that were checked against tabulated enthalpies (of metal halides, carbonyls and RuO₄), all four methods put the way from the gaseous precursor to the film too far uphill, by a mean 1.6 to 1.9 eV a molecule (47% to 57% of the mean size). Their spread doesn't show this error, and how it's shared among the steps is unknown.", "That check is of clean faces. Among spectators only two values were checked, water's binding among O on Ru and CO's barrier to burning among O on Rh (with 0.44 of a layer, against the measured 0.5), and the mean absolute error was 0.18 eV (20% of the mean size) in rev-vdW-DF2, 0.33 (37%) in r²SCAN+rVV10, 0.18 (21%) in optB88-vdW and 0.27 (30%) in RPBE. These are too few for a pass.", "A lower arrangement may exist. A fragment that is no step's reactant has seldom had such a start.", "Of 161 random states and tops on covered faces, a search twice as long from another seed found one lower by over 0.1 eV for 29 (18%), by 1.12 eV at most, and only a higher one for 25. It found one for 1 of the 2 that had none.", "In 14 random cases with no spin in the narrower cells, VASP's r²SCAN+rVV10 gave the saddles' heights over their two ends within 0.008 eV of this program's on average (1.0% of their mean size), and 0.04 eV at worst."], "outcome": "The top is a saddle that was converged on DFT's forces, with a negative curvature along its mode. DFT relaxations from its two sides gave the structures before and after it. Those could stop at 0.05 eV/Å, so either may be a shelf and no true minimum.", "top_above_the_reactants_eV": {"covered": {"rev-vdW-DF2": 0.88, "r²SCAN+rVV10": 0.91, "optB88-vdW": 0.98, "RPBE": 1.35, "range": "0.47 eV, 46% of their mean size (0.10 eV without RPBE)"}, "clean": {"rev-vdW-DF2": 0.29, "r²SCAN+rVV10": 0.3, "optB88-vdW": 0.34, "RPBE": 0.33}}, "top_above_the_free_molecule_eV": {"covered": {"rev-vdW-DF2": -2.27, "r²SCAN+rVV10": -2.82, "optB88-vdW": -1.86, "RPBE": 2.13, "range": "4.95 eV, 218% of their mean size (0.96 eV without RPBE)", "signs": "differ, but only by RPBE's"}, "clean": {"rev-vdW-DF2": -3.93, "r²SCAN+rVV10": -4.58, "optB88-vdW": -3.66, "RPBE": -1.28}}, "rise_of_the_top_from_the_clean_face_eV": {"rev-vdW-DF2": 1.66, "r²SCAN+rVV10": 1.76, "optB88-vdW": 1.8, "RPBE": 3.41, "range": "1.75 eV, 81% of their mean size (0.14 eV without RPBE)", "signs": "agree"}, "entrance": "PET-MAD pressed the molecule through the layer onto the slab and lifted it off in several ways, and DFT relaxed only the highest point of the lowest one or two, with the height of its centre held and springs that keep its bonds from stretching far, which can raise it. A point whose layer then moved by over 0.8 Å is passed over, so the easiest way in may be lower. It lay 5.7 Å from the slab, and at -0.17 eV against the free molecule in rev-vdW-DF2. So no clear barrier over the gas was seen, but the potential may hide one further in. The layer moved by up to 0.3 Å in that relaxation, so a point further in may lie higher.", "rates": {"about": "By transition-state theory, at kT/h over the highest in free energy of the top and the two sides, with no tunnelling, diffusion or count of equivalent paths. Where two fragments meet, a constant is per site, and is to be multiplied by both coverages. The adsorbate's atoms vibrate harmonically on a rigid slab, with imaginary modes and those under 50 cm⁻¹ raised to that, which understates the entropy of what is loosely bound. They leave out the layer's own vibrations and the entropy of its arrangements. The products apart have no energy here, so no rise to them is counted.", "°C": [200, 300, 400], "forward": {"rev-vdW-DF2_zero_point_change_to_the_top_eV": -0.19, "rev-vdW-DF2_prefactor_over_the_top_at_300_°C_per_s": "1.6e+13", "log10_rate_constant_per_s": {"rev-vdW-DF2": [5.8, 7.2, 8.1], "r²SCAN+rVV10": [5.4, 6.9, 7.9], "optB88-vdW": [4.8, 6.3, 7.4], "RPBE": [0.7, 3.0, 4.6], "range": [5.1, 4.2, 3.5], "range_without_RPBE": [1.0, 0.9, 0.7]}}, "from_the_gas": {"about": "Of an ideal gas that is trapped at every collision, and then either leaves or takes this step, on 15 sites a nm². It assumes a free way to where the path begins, which may be a ready hole in the layer, so the real chance may be orders of magnitude lower.", "collisions_per_site_and_s_at_10_Pa": [5200.0, 4700.0, 4400.0], "log10_chance_per_collision_if_the_way_in_is_free": {"rev-vdW-DF2": [0.0, 0.0, 0.0], "r²SCAN+rVV10": [0.0, 0.0, 0.0], "optB88-vdW": [0.0, 0.0, 0.0], "RPBE": [-28.9, -25.1, -22.4], "range": [28.9, 25.1, 22.4], "range_without_RPBE": [0.0, 0.0, 0.0]}}}, "in_rev-vdW-DF2": {"apart": {"Ru(CH2CHCHCH2)(CO)3*": "Ru to 3 Ru; C to 3 Ru (×3); O to 1 Ru (×3)", "H*": "H to 3 Ru"}, "along_the_path": {"before": {"eV_against_the_top_on_the_structures_mesh": -0.46, "parting_C9–H10_Å": 1.14, "bonded": "Ru to 3 Ru; C to 1 Ru (×3); C to 2 Ru; C to 3 Ru"}, "top": {"eV_against_the_top_on_the_structures_mesh": 0.0, "parting_C9–H10_Å": 1.66, "bonded": "Ru to 3 Ru; C to 1 Ru (×3); C to 3 Ru (×2); H to 1 Ru"}, "after": {"eV_against_the_top_on_the_structures_mesh": -0.27, "parting_C9–H10_Å": 2.65, "bonded": "Ru to 3 Ru; C to 1 Ru (×3); C to 3 Ru (×2); H to 2 Ru"}}, "at_the_top": {"bonds_to_the_slab_Å": {"Ru1–Ru(s)": [2.54, 2.67, 2.81], "C7–Ru(s)": [2.25], "C9–Ru(s)": [2.07, 2.16, 2.32], "H10–Ru(s)": [1.65], "C12–Ru(s)": [2.17], "C14–Ru(s)": [1.95], "C16–Ru(s)": [2.06, 2.07, 2.15]}, "own_bonds_Å": {"Ru1–C2": 2.21, "Ru1–C5": 2.38, "C2–C5": 1.4, "C5–C7": 1.45, "C7–C9": 1.45, "Ru1–C12": 1.92, "C12–O13": 1.18, "Ru1–C14": 2.15, "C14–O15": 1.18, "Ru1–O17": 2.16, "C16–O17": 1.25}, "bader_charge_e": -0.81, "bader_charges_e": {"Ru1": 0.66, "C2": -0.11, "C5": -0.06, "C7": -0.09, "C9": -0.34, "C12": 0.74, "O13": -1.08, "C14": 0.75, "O15": -1.04, "C16": 0.45, "O17": -1.06}, "work_function_eV": {"the_layer_alone": 6.45, "with_it": 6.15}, "wavenumbers_cm-1": "701i 84 89 117 137 154 164 190 208 221 224 229 239 301 309 359 362 387 393 397 430 435 437 444 458 473 532 544 596 750 807 880 919 933 946 1056 1137 1177 1228 1275 1404 1420 1482 1776 1829 1881 2776 3001 3023 3084 3118", "to_the_nearest_spectators_Å": ["H11–C(l) 2.40", "H10–C(l) 2.51", "H11–C(l) 2.52"], "structure_Å": "Ru1 0.00 0.00 2.09; C2 -1.09 0.75 3.86; H3 -1.15 -0.11 4.53; H4 -0.54 1.62 4.24; C5 -2.06 0.90 2.87; H6 -2.79 0.10 2.74; C7 -2.26 2.12 2.11; H8 -1.56 2.94 2.35; C9 -3.50 2.49 1.46; H10 -3.68 4.14 1.61; H11 -4.42 2.13 1.97; C12 0.94 1.67 2.06; O13 1.61 2.35 2.75; C14 1.99 -0.80 2.00; O15 2.42 -0.91 3.09; C16 -0.87 -2.33 1.32; O17 -0.76 -1.98 2.51; Ru(s) 0.43 1.55 -0.04; Ru(s) 1.79 -0.76 0.06; Ru(s) -0.95 -0.76 -0.14; Ru(s) -2.28 1.56 -0.07; Ru(s) -5.00 1.54 -0.03; Ru(s) -3.64 3.93 -0.02; Ru(s) -2.27 -3.13 0.04; Ru(s) 0.45 -3.17 -0.03; C(l) -5.09 -0.10 1.34; C(l) -2.32 6.24 1.84; C(l) -6.28 3.81 1.84"}}, "notes": ["Ru(CH2CHCHCH2)(CO)3* is bound differently on the clean face (Ru to 3 Ru; C to 1 Ru (×3); C to 3 Ru (×2); H to 1 Ru), so the two faces' values are of unlike states.", "In RPBE the reactant lies above the free molecule at this structure, so barriers and rates from that state mean little there."], "notes_on_the_results": {"doubts": ["Ru(CH2CHCHCH2)(CO)3* on the clean face has a ligand that touches its Ru only by another atom than the usual C, which is 2.66 Å away."]}, "run_times": ["a search for a fragment's layers with the learned potential PET-MAD (162 atoms): 6,387 s on 16 vCPUs (Intel Xeon).", "anneals by molecular dynamics, and relaxations with a learned potential, and not DFT (124 atoms): 108 s on one shared H100.", "relaxations with a learned potential, and not DFT (124 atoms): 2 s on one shared H100.", "rev-vdW-DF2 relaxation of a slab in our DFT code, 4 runs (124 atoms): 232 to 694 s each on 16 vCPUs (AMD EPYC).", "rev-vdW-DF2 single point on a slab in our DFT code, with a search for lower electronic states, 2 runs (124 atoms): 62 to 3,045 s each on 16 vCPUs (AMD EPYC, Intel Xeon).", "a search for a fragment's poses with the learned potential PET-MAD (117 atoms): 2,322 s on 16 vCPUs (AMD EPYC).", "a search for a step's saddles with the learned potential PET-MAD, 2 runs (117 to 141 atoms): 1,916 to 2,528 s each on 16 vCPUs (AMD EPYC, Intel Xeon).", "a search for a fragment's poses among spectators with the learned potential PET-MAD (141 atoms): 1,876 s on 16 vCPUs (AMD EPYC).", "rev-vdW-DF2 search for a saddle and its ends in our DFT code, with the learned potential PET-MAD choosing the steps (141 atoms): 3,863 s on 16 vCPUs (Intel Xeon).", "r²SCAN+rVV10 single point on a slab in our DFT code, with a search for lower electronic states, 2 runs (124 to 141 atoms): 342 to 1,071 s each on 16 vCPUs (AMD EPYC, Intel Xeon).", "optB88-vdW single point on a slab in our DFT code, with a search for lower electronic states, 2 runs (124 to 141 atoms): 107 to 217 s each on 16 vCPUs (AMD EPYC, Intel Xeon).", "RPBE single point on a slab in our DFT code, with a search for lower electronic states, 2 runs (124 to 141 atoms): 144 to 328 s each on 16 vCPUs (Intel Xeon).", "a run of our DFT code that needed more memory (141 atoms): 2,311 s on 16 vCPUs (Intel Xeon).", "rev-vdW-DF2 single point on a slab in our DFT code, with a search for lower electronic states (141 atoms): 474 s on 32 vCPUs (AMD EPYC).", "rev-vdW-DF2 force constants of an adsorbate by finite differences in our DFT code, 3 runs (141 atoms): 1,622 to 4,235 s each on 16 vCPUs (AMD EPYC, Intel Xeon)."]}